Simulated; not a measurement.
{"formula": "AgF2", "space_group": "Pbca", "property": "orbital make-up of the electronic states", "method": {"name": "r²SCAN, with Löwdin's projections of the states", "program": "our DFT code", "known_error": "In our tests on 61 crystals, our DFT code and VASP agreed within 0.05 eV on a centre and 1 point on a share nine times in ten, but another choice of orbitals often changes a share by 10 to 60% of itself, and typically moves a centre by 0.1 eV, or by 0.3 for an early metal's d and 0.7 for a metal's p."}, "notes": ["Our DFT code projects the states on free atoms' orbitals, made orthogonal by Löwdin's method, and our own script averages over energy, so counts and shares are approximate.", "A shell's centre is the mean energy of the middle 80% of its filled states, over all its element's atoms, and its marks are the means around their 10% and 90% points. Its count includes its share of the bonds, so a formally empty shell has one too.", "What a shell has below the lowest energy that is counted, as in the 2s bands of N, O and F, is left out, so its count can be short.", "Energies are from the valence-band top, and states are counted down to −12 eV. A shell may have gaps between its marks, so its centre is a mean and needn't be a level. Weight in a distant band can pull a mark far out, and the centre too.", "The shares of the highest filled and the lowest empty state are means over any states that are degenerate with them. Those within 0.3 eV can differ, since a flatter band nearby can outweigh that state.", "The rest of the states lies in shells that aren't named, such as most elements' outer s, or in no orbital, as between the atoms. Most metals' empty p shells aren't projected on, so their neighbours' counts and shares take in part of that weight.", "The remaining notes are on the crystal's structure and ground state.", "r²SCAN can choose the wrong magnetic order, or give one to a crystal that really has none."], "caution": "The crystal's structure or ground state is in some doubt; see the notes after the results.", "values": {"filled_shells": {"Ag 4d": {"electrons_per_atom": 9.3, "centre_eV": -2.57, "lower_mark_eV": -5.2, "upper_mark_eV": -0.9}, "F 2p": {"electrons_per_atom": 5.6, "centre_eV": -3.56, "lower_mark_eV": -5.5, "upper_mark_eV": -1.3}}, "shares_within_0.3_eV_of_the_valence_band_top_percent": {"Ag 4d": 52, "F 2p": 46, "the rest": 3}, "shares_within_0.3_eV_of_the_conduction_band_bottom_percent": {"Ag 4d": 60, "F 2p": 37, "the rest": 3}, "shares_of_the_highest_filled_state_percent": {"Ag 4d": 50, "F 2p": 47, "the rest": 3}, "shares_of_the_lowest_empty_state_percent": {"Ag 4d": 62, "F 2p": 35, "the rest": 3}}, "structure": {"cell": {"a": 5.145, "b": 5.622, "c": 5.782}, "sites": [["Ag", "4a", 0, 0, 0], ["F", "8c", 0.1872, 0.1978, 0.37]], "relaxed_in": "r²SCAN", "starting_structure": "a measured one from the Crystallography Open Database"}, "ground_state": {"method": "r²SCAN", "program": "our DFT code", "energy_above_hull_meV_per_atom": 0, "magnetic_order": "antiferromagnetic"}, "notes_on_the_results": {"notes": ["The remaining notes are on the crystal's structure and ground state.", "Without a U, the gap in r²SCAN of a compound with moments on an open d shell can be several times too narrow."]}, "run_times": {"this_property": ["Our DFT code, r²SCAN single point with density of states (12 atoms, 150 k-points, 1,100-point k-mesh for the density of states, spin-polarised): 24 s on 16 vCPUs (AMD EPYC)."]}}